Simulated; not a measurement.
{"property": "binding energies and charge levels of a defect pair", "host": "zinc-blende GaAs", "formula": "GaAs", "space_group": "F-43m", "defect": "Te on a site of As next to Zn on a site of Ga", "symbol": "Te_As–Zn_Ga", "method": "The defects' values and the gaps are calculated by DFT, and not measured. The main ones are the hybrid HSE06's, with r²SCAN's beside them where those were obtained. The program is the DFT code, a plane-wave PAW code, at 420 eV, with one mean-value k-point in each supercell. In every functional the cell is held at r²SCAN's lattice, and the host's sites and the distances between them are r²SCAN's. At each charge r²SCAN relaxed many starts in the small cell (sites, bonds made or broken, spins and random moves), and the best of those in the main cell. HSE06 then relaxed the best few at the charges that might be stable, with further starts where a carrier might settle on one atom. In the main cell the lowest states' energies add r²SCAN's change from that k-point to a 2×2×2 mesh. Charged cells have Kumagai and Oba's correction (Phys. Rev. B 89, 195205), by our own code, with the static permittivity. Band edges are the perfect crystal's in the same functional, a hybrid's from a coarse mesh plus r²SCAN's change to a fine one, and they aren't shifted to the measured gap. As a check of the size, r²SCAN's lowest structures were relaxed again in the large cell. There is no spin–orbit coupling, dispersion term or vibrational energy. Each run's spin is collinear and fixed. Open shells with no net spin were tried only on dangling bonds in a covalent crystal, or where some moments had turned over by themselves. Holes on separate anions were mostly tried only with parallel spins, so their net spin is undecided.", "known_error": "Against 60 measured levels of pairs, most of them in Si and none a deep one in an oxide, this method's HSE06 missed by 0.09 eV on average and by at most 0.42, so close levels or spins may be in the wrong order, and 14 of the 60 came out metastable or at or beyond a band's edge. Against 18 measured binding energies HSE06 missed by 0.21 eV on average and by at most 0.74, nearly always binding too strongly. Other functionals' values weren't checked against measurements. Levels in wide-gap oxides and nitrides are probably less sure, since they move with the share of exact exchange. The large cell moved about 95% of r²SCAN's levels and bindings by 0.09 eV or less, though it tends to move a layered host's further. Searching 61 defects again, with three times the random moves, found a lower state in HSE06 for 5 of them, by 0.2 to 0.5 eV, and at 7 of 183 stable charges.", "definitions": "The two parts are nearest neighbours of their kinds of site, and an interstitial lies beside its partner or on an atom beside it. A binding energy is the separate parts' energy less the pair's, so it's positive where they attract. At a fixed charge the parts share it in the cheapest way that their counted states allow, which may leave a hole (h⁺) or an electron (e⁻) to the crystal. At a given Fermi level each has its own stable charge, and electrons come and go at that level. A neutral defect is the lowest of its neutral state and its charged ones with their carriers given to the crystal, at the band's edge or self-trapped. Each charge has the lowest sites, shape and spin that were found for it, so a level may join states on unlike sites. Levels are thermodynamic. Stable charges, structures and unlabelled values are HSE06's. A level at or just beyond an edge is of a localised state, and may lie inside the real gap, above all where HSE06's is too narrow. Another functional's values are for the same charges, from its own valence band, and may lie outside its own gap. They're left out where no such state was obtained in it, or its lowest isn't counted. A state isn't counted if a carrier has over 30% of its weight spread on the far half of the atoms, so shallow, hydrogen-like levels are missing, and such a donor or acceptor shows as charged across the gap. Nor is one in which the host breaks down at an extreme charge, by joining its anions with more holes than the parts bring or by further atoms leaving their sites, though most that have a milder charge's shape do count, as do most pairs with v_O at +2. Such states weren't searched in full. A state's energy is its cell's less the perfect cell's, with its electrons exchanged at the valence band's top and no reservoir for its atoms. Its nearest atoms are in Å from its middle. An atom's moment is the spin in its share of the cell, which can be a neighbour's dangling bond's. A small v is a vacancy.", "notes_with_values_in_HSE06_unless_they_name_another_method": [], "band_gap_eV": {"HSE06": 1.35, "r2SCAN": 0.96}, "binding_energies": {"at_fixed_charge": [{"reaction": "Te_As(+1) + Zn_Ga(-1) → Te_As–Zn_Ga(0)", "binding_eV": {"HSE06": 0.47, "r2SCAN": 0.46, "r2SCAN_in_the_large_cell": 0.45}}], "by_fermi_level_in_HSE06": [{"fermi_level": "the valence band's top", "reaction": "Te_As(+1) + Zn_Ga(-1) → Te_As–Zn_Ga(0)", "binding_eV": {"HSE06": 0.47}}, {"fermi_level": "mid-gap", "reaction": "Te_As(+1) + Zn_Ga(-1) → Te_As–Zn_Ga(0)", "binding_eV": {"HSE06": 0.47}}, {"fermi_level": "the conduction band's bottom", "reaction": "Te_As(+1) + Zn_Ga(-1) → Te_As–Zn_Ga(0)", "binding_eV": {"HSE06": 0.47}}], "between_neutral_defects_in_HSE06": {"binding_eV": {"HSE06": 1.82}, "with_their_carriers_in_the_crystal": ["Te_As(+1)", "Zn_Ga(-1)"]}, "further_apart_in_r2SCAN": {"charge": 0, "about": "Some pairings beyond nearest neighbours, on the nearest pair's kinds of site, each relaxed once at its spin, with no search. A negative energy means that it's bound more strongly.", "pairings": [{"sites_apart_Å": 4.7, "energy_above_the_nearest_pair_eV": {"r2SCAN": 0.21}}]}}, "stable_charges_in_HSE06": [0], "charge_transition_levels": [], "parts_alone": {"Te_As": {"stable_charges_in_HSE06": [1], "charge_transition_levels": []}, "Zn_Ga": {"stable_charges_in_HSE06": [-1], "charge_transition_levels": []}}, "states": [{"method": "HSE06, with r²SCAN's change to the finer mesh in its energy", "charge": 0, "stable_for_fermi_levels_eV": [0.0, 1.35], "net_spin_μB": 0, "structure": "One Zn lies on a 4-fold site of Ga, with 3 As at 2.41 to 2.42 Å and 1 Te at 2.68 Å. One Te lies on a 4-fold site of As, with 3 Ga at 2.65 Å and 1 Zn at 2.68 Å. Those two atoms are 2.68 Å apart.", "energy_eV": {"HSE06": -1662.261}, "of_which_Kumagai_Oba_correction_eV": 0, "nearest_atoms": ["Zn -0.77 0.77 0.77", "Te 0.77 -0.77 -0.77", "As 0.79 2.08 2.08", "As -2.08 -0.79 2.08", "As -2.08 2.08 -0.79", "Ga 2.31 -2.31 0.75", "Ga 2.31 0.75 -2.31", "Ga -0.75 -2.31 -2.31"]}], "search": {"charges_tried": [-2, -1, 0, 1, 2], "r2SCAN_relaxations_in_the_small_cell": 269, "r2SCAN_relaxations_in_the_main_cell": 12, "HSE06_relaxations": 1}, "host_crystal": {"lattice": "relaxed in r²SCAN", "primitive_cell_Å": ["2.8335 -2.8335 0.0000", "-2.8335 0.0000 -2.8333", "2.8335 2.8335 0.0000"], "atoms_Å": ["Ga 0.0000 0.0000 0.0000", "As 1.4167 -1.4167 -1.4167"], "static_permittivity_in_r2SCAN_xx_yy_zz": [13.6, 13.6, 13.6], "supercells": {"small": {"atoms": 64, "nearest_image_Å": 11.3}, "main": {"atoms": 216, "nearest_image_Å": 17.0, "matrix": [[3, 6, 3], [3, 0, 3], [3, 0, -3]], "k_point": [0.23, -0.23, -0.25]}, "large": {"atoms": 440, "nearest_image_Å": 23.7}}}, "run_times": ["search of many r²SCAN relaxations, four at a time, in the small cell, 9 runs (64 atoms): 637 to 3,665 s each on 16 vCPUs (AMD EPYC).", "r²SCAN relaxation, in the main cell: 72 s on 32 vCPUs (AMD EPYC).", "r²SCAN relaxation, in the main cell, 13 runs: 7 to 19 s each on one H100.", "HSE06 band edges, in the primitive cell (2 atoms): 15 s on 32 vCPUs (AMD EPYC).", "r²SCAN band edges, in the primitive cell, 2 runs (2 atoms): 6 to 25 s each on 32 vCPUs (AMD EPYC).", "HSE06 relaxation, in the main cell, 2 runs: 16 to 20 s each on one H100.", "r²SCAN single point, in the main cell on 2×2×2 k-points: 273 s on 32 vCPUs (AMD EPYC).", "r²SCAN single point, in the main cell on 2×2×2 k-points, 5 runs: 12 s each on one H100.", "r²SCAN single point, in the main cell: 5 s on one H100.", "r²SCAN relaxation, in the large cell, 2 runs: 14 to 18 s each on one H100."]}